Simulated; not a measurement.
{"material": "Cr(110) on CeO₂(111) (fluorite structure)", "family": "metal films on oxides and halides", "design": {"metal": "Cr(110)", "substrate": "CeO2(111)"}, "method": "The DFT code. r²SCAN+rVV10 with PAW at 450 eV, with spin where the film is Fe, Co, Ni or Cr. A film of four planes (six for Ga, Sb and Bi) is strained to share a cell with the ceramic's slab, usually of up to 140 atoms. PET-MAD picks the best of 16 placings, and DFT relaxes the ceramic's upper half and the film's two nearest planes, with the rest of the film rigid. Barriers use the bulk's HSE06 band edges. Each material's crystal, surface energy and band edges were calculated once beforehand, and aren't among a design's timed runs.", "check_against_measurements": {"summary": "The work of adhesion was compared with published wetting, mostly read at second hand (Harding 1970, Ogino 1973, Li 1992, Gladkikh 2015, and others). Nearly all is of liquid drops, whose works were divided by 0.78, the median ratio of the liquids' measured tensions to the calculated surface energies. On 46 pairs, changes were 0.73 J/m² off, against 0.84 for predicting none, but changes of substrate alone were no better than predicting none, and Fe, Co and Ni on silica came out about 1 J/m² too low. So the least change is supported only for a change of metal. A single contact angle, fitted to all pairs, does better, at 0.60. Pairs that reacted in the laboratory were left out, though some are allowed here, such as Ti on MgO. The angle was not scored, and the height and the barrier are unchecked. Three pairs that were found later, on Y₂O₃ and BaTiO₃, were missed by 0.4 to 0.6 J/m², and leave those figures nearly as they are. Only 16 of the listed crystals were compared, so the rest are unchecked, as are films of Sb, Bi and compounds.", "properties": {"work of adhesion": {"bar": "missed, with an error in a change of 0.73 J/m² where at most 0.45 was allowed, and 73% of signs right where 80% were needed", "least_change_taken_as_resolved": "0.8 J/m²"}}, "failed": {"a work of adhesion's change between two substrates": "an error in a change of 0.68 J/m², against a bar of 0.45 and 0.60 for predicting no change"}}, "no_result": "The electrons did not reach self-consistency.", "run_times": ["search of a film's placings with PET-MAD (136 atoms): 98 s on 16 vCPUs (AMD EPYC).", "a step, with no result: 7,964 s on 60 vCPUs (Intel Xeon).", "r²SCAN+rVV10 relaxation of a slab, 2 runs (64 atoms): 50 to 140 s each on 16 vCPUs (AMD EPYC).", "r²SCAN+rVV10 relaxation of a slab (72 atoms): 322 s on 16 vCPUs (AMD EPYC)."]}